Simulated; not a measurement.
{"formula": "SrYMg6", "space_group": "Amm2", "property": "orbital make-up of the electronic states", "method": {"name": "r²SCAN, with Löwdin's projections of the states", "program": "our DFT code", "known_error": "In our tests on 61 crystals, our DFT code and VASP agreed within 0.05 eV on a centre and 1 point on a share nine times in ten, but another choice of orbitals often changes a share by 10 to 60% of itself, and typically moves a centre by 0.1 eV, or by 0.3 for an early metal's d and 0.7 for a metal's p."}, "notes": ["Our DFT code projects the states on free atoms' orbitals, made orthogonal by Löwdin's method, and our own script averages over energy, so counts and shares are approximate.", "A shell's centre is the mean energy of the middle 80% of its filled states, over all its element's atoms, and its marks are the means around their 10% and 90% points. Its count includes its share of the bonds, so a formally empty shell has one too.", "Energies are from the Fermi level, and states are counted down to −17 eV. A shell may have gaps between its marks, so its centre is a mean and needn't be a level. Weight in a distant band can pull a mark far out, and the centre too.", "Densities of states are of both spins, and are converged to about 5%, except beside narrow peaks and in dips. Those at the Fermi level are averaged over about 0.1 eV, so beside a steep edge they take in its tail.", "The empty d shell of Sr is projected on for the shares, and not for the counts.", "The d shells of Sr and Y are wide enough to take in part of the neighbours' states, so their weight in the filled states and at the Fermi level can be too high."], "caution": "Some of these results are doubtful; see the notes after them.", "structure": {"cell": {"a": 5.251, "b": 7.052, "c": 11.745}, "sites": [["Sr", "2a", 0, 0, 0], ["Y", "2b", 0.5, 0, 0.3121], ["Mg", "2a", 0, 0, 0.4879], ["Mg", "2b", 0.5, 0, 0.8118], ["Mg", "4d", 0, 0.2325, 0.7417], ["Mg", "4e", 0.5, 0.2212, 0.5727]], "relaxed_in": "r²SCAN", "starting_structure": "a calculated one from the Materials Project"}, "values": {"filled_shells": {"Y 4d": {"electrons_per_atom": 2.8, "centre_eV": -1.06, "lower_mark_eV": -2.7, "upper_mark_eV": -0.2}}, "states_at_the_fermi_level_per_eV_per_atom": 0.72, "mean_states_per_eV_per_atom_in_ranges_from_the_fermi_level": {"−1.5 to 0 eV": 0.57, "−0.3 to 0 eV": 0.66, "0 to 0.3 eV": 0.72, "0 to 1.5 eV": 0.59}, "shares_at_the_fermi_level_percent": {"Y 4d": 33, "Sr 4d": 27, "the rest": 40}, "states_at_the_fermi_level_per_eV_per_atom_of_its_element": {"Sr 4d": 1.54, "Y 4d": 1.88}}, "ground_state": {"method": "r²SCAN", "program": "our DFT code", "energy_above_hull_meV_per_atom": 67, "magnetic_order": "none"}, "notes_on_the_results": {"notes": ["Within 1.5 eV of the Fermi level the density of states, per eV and atom and averaged over about 0.1 eV, is highest (0.79) at +0.05 eV. Within 1.5 eV of the Fermi level it is lowest (0.38) at −1.45 eV.", "The rest of the states lies in shells that aren't named, such as most elements' outer s, or in no orbital, as between the atoms. At the Fermi level it is so large that the named shells are a poor description. Most metals' empty p shells aren't projected on, so their neighbours' counts and shares take in part of that weight.", "The remaining notes are on the crystal's structure and ground state.", "Learned potentials relaxed some other structures of this formula and put them higher, and DFT didn't calculate them, so one may still be lower."]}, "run_times": {"this_property": ["Our DFT code, r²SCAN single point with density of states, 2 runs (8 atoms, 252 k-points, 1,573-point k-mesh for the density of states): 31 to 37 s each on 16 vCPUs (AMD EPYC).", "Of these, the runs added for the analysis of the shells (methods run: r²SCAN) used 9.9 vCPU-minutes.", "Of these, the runs added for the analysis of the Fermi level (methods run: r²SCAN) used 8.3 vCPU-minutes.", "A calculation may also rest on runs that weren't added for it."]}}